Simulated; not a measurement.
{"subject": "A step of wet etching: the Si–N bond of Si(OH)₂F–NHSiH₃, attacked in water by water, helped by NH₃, with 3 further water molecules", "context": "The cluster is a free molecule that stands for one site of silicon nitride, with no lattice to hold it. The etchant is met in ammonia and the SC-1 clean. Clusters and etchants are crossed systematically, so this needn't be a workable etch, and one step's rate isn't a film's etch rate.", "cluster_smiles": "O[Si:1](O)(F)[NH:2][SiH3]", "etchant_smiles": "[OH2:3].N", "numbered_atoms": "1 is the centre, 2 leaves it, and 3 or an atom like it attacks. Protons on N, O, S and halogens are free to move, so the names are of the starting forms.", "total_charge": 0, "method": {"search": "A learned potential (OrbMol-v2), with a correction for the solvent that we fitted to DFT, searched at random for the complexes, intermediates and saddles, with protons passing directly or by way of the other molecules. It kept only paths on which the named etchant breaks the named bond, though a water may bind the centre too, and which leave the cluster's other bonds whole. So an attack by another of the molecules, on another bond or on a capping group may be faster. Most of that search ran on a quicker network that we taught to copy the potential, which then refined the lowest. All structures are closed shells, so no path by way of radicals, or of the solid's own electrons and holes, was searched.", "structures_and_vibrations": "B3LYP-D4 in PySCF, in a C-PCM continuum of water with SMD's radii (but at least 2 Å for metals), then converged the lowest candidates, followed each saddle downhill to both its ends by relaxations in short steps, and gave the vibrations, by differences of its forces. Its basis is def2-SVP on H to F, and def2-TZVP on heavier atoms without the main groups' f functions, with diffuse functions on N, chalcogens and halogens. Every structure, vibration and energy here is from DFT or beyond. ", "energies": "Final energies are single points by PySCF, in the def2-TZVPD basis with density fitting, in SMD's continuum of water at 25 °C, with SMD18's radii for Br and I and at least 2 Å for each metal. Elements past Kr have def2's scalar-relativistic core potentials, and there is no other relativity, no spin–orbit coupling and no counterpoise correction. The second continuum is C-PCM, with 1.2 times the van der Waals radii (1.32 Å for H, and at least 2.4 Å for metals) and no surface tensions. The values in a vacuum are on the same structures. There most ions with two or more negative charges don't bind their last electrons, which only the basis holds in. CCSD(T) is a composite estimate of its basis limit in a vacuum, with ωB97M-V's solvation energy added: Hartree–Fock in quadruple zeta, MP2's correlation extrapolated from triple and quadruple zeta (both by PySCF), and Psi4's DLPNO-CCSD(T) less its local MP2 in triple zeta, with its normal cut-offs, but for a tight one on pairs and looser ones on triples. The bases are jun-cc-pV(n+d)Z for H, B to F and Al to Cl, cc-pwCVnZ for the d block, and aug-cc-pwCVnZ less its highest diffuse shell for the heavier p block, with core potentials from Cu on. The d block's outer cores and the heavier p block's d shells are correlated, and other cores are frozen. On 14 small reactions of ours, the local approximation was 0.014 eV (0.6% of their mean size) from canonical CCSD(T) on average, and at most 0.04 eV (3%), and bound every complex a little too weakly.", "charges_and_bond_orders": "Charges, Wiberg's bond orders (both in intrinsic atomic orbitals) and frontier levels are ωB97M-V's in SMD. Atoms are numbered by their lines in that point's own structure, and angles are in degrees.", "free_energies": "A free energy adds to each method's energy the zero-point and thermal terms of a rigid rotor and harmonic oscillator, with Grimme's free-rotor entropy for soft modes, at 1 mol/L. Each state is the lowest arrangement that was found for it, with no symmetry number or entropy of conformers, so values are for one bond. Changes of conformer and of hydrogen bonds, the moves of protons away from an intermediate's centre or within the reactants' and products' complexes, and a metal's uptake of water are all taken to be fast.", "barriers_and_rates": "The barrier is the largest rise in free energy along the path, from the separate reactants, their complex, or any intermediate that is reached before that rise's top. B3LYP-D4, with estimated thermal terms, judges which minima off the path are so reached. But where such a minimum seemed deep enough to raise the barrier, and its way in lay within about 30 kJ/mol of that top, ωB97M-V at 25 °C settles it for all methods. Every method's barrier is along the path that is lowest by ωB97M-V, which needn't be its own lowest. Rates are Eyring's, with no tunnelling or recrossing. The continuum is that of pure water at 25 °C at every temperature, which is a rough stand-in for a hot or concentrated bath, and its own entropy is counted in the energy. Bringing molecules together costs a gas's entropy here, so a barrier from the separate reactants probably grows too fast with temperature, by roughly 15 kJ/mol in 100 K, and these rates give no reliable activation energy."}, "known_errors": "These calculations missed their check against measurements, in every method. On 31 measured rates of molecules in water, ωB97M-V's barriers are 13 kJ/mol (17%) off on average, which is over a hundredfold in rate. It orders 49 of 53 clearly different pairs of molecules' rates rightly, but its differences are about as far off as the measured ones are large. Against 19 etch rates of Si, Ge and their compounds, each taken as one site's barrier, it's 27 kJ/mol (30%) off, and orders only 16 of 21 clear pairs rightly, so it doesn't predict selectivities. Its 22 activation energies are 30 kJ/mol (51%) too low on average. No molecule tested an oxidation, fluoride's attack on Si, or any bond of Si or Ge but Si–O, and nothing tested HfO₂, ZrO₂, a low-k film or any III–V compound but AlN. For Si–N bonds, ωB97M-V's barriers are 38 kJ/mol (40%) too low on average against six etch rates of silicon nitride, and they wrongly make it faster than silica in dilute HF. Water's own path also runs in such a bath, so a barrier above water's doesn't mean that this etchant slows the step. In our own tests, three new searches in place of the one, with an earlier and less thorough way of following them up, moved 102 barriers by 4 kJ/mol (6%) on average, 13 of them by over 10, and by at most 26. Converging and vibrating the structures again in a triple-zeta basis on every atom moved 21 smaller cases' barriers by 1.2 kJ/mol (1.4%) on average, and by at most 4. The forces leave out the grid's response. Adding it, on a finer grid, moved 34 structures' free energies by 0.3 kJ/mol on average (0.4% of a typical barrier), and by at most 3.", "separate_reactants": {"about": "The zero of every level is the cluster alone at 1 mol/L, and the etchant together with its waters at 1 mol/L, each in the continuum.", "cluster": {"centre": "Si2", "centre's_charge": 1.97, "centre's_neighbours": [{"atoms": "Si2–N5", "group": "NH(Si), which leaves", "length_ang": 1.689, "bond_order": 0.81, "charge": -1.22, "hydrogen_bonds_accepted": 0}, {"atoms": "Si2–O1", "group": "OH", "length_ang": 1.632, "bond_order": 0.77, "charge": -0.91, "hydrogen_bonds_accepted": 0, "angle_from_the_leaving_atom": 114}, {"atoms": "Si2–O3", "group": "OH", "length_ang": 1.63, "bond_order": 0.76, "charge": -0.91, "hydrogen_bonds_accepted": 0, "angle_from_the_leaving_atom": 106}, {"atoms": "Si2–F4", "group": "F", "length_ang": 1.616, "bond_order": 0.61, "charge": -0.59, "hydrogen_bonds_accepted": 0, "angle_from_the_leaving_atom": 113}], "highest_filled_eV": -10.157, "lowest_empty_eV": 0.668}, "etchant_with_its_waters": {"molecules": "NH₃ + 4 H₂O", "highest_filled_eV": -10.638, "imaginary_modes_counted_as_real_per_cm": ["34i"]}}, "mechanism": "associative: the centre takes a new group, and the bond breaks afterwards", "lowest_path_found": [{"point": "the reactants' complex", "molecules": "Si₂H₅NO₂F⁻ + NH₄⁺ + 4 H₂O", "free_energy_at_25_C_kJ_per_mol": {"ωB97M-V": 10.0, "PBE0-D3(BJ)": 0.0, "r²SCAN-D4": -1.9, "LC-ωPBE-D3(BJ)": 5.3, "ωB97M-V in C-PCM": 13.3}, "energy_without_thermal_terms_by_ωB97M-V_kJ_per_mol": -57.0, "centre": "Si2", "centre's_charge": 1.89, "centre's_neighbours": [{"atoms": "Si2–N5", "group": "NH(Si), which leaves", "length_ang": 1.712, "bond_order": 0.76, "charge": -1.21, "hydrogen_bonds_accepted": 0}, {"atoms": "Si2–O1", "group": "OH", "length_ang": 1.642, "bond_order": 0.76, "charge": -0.94, "hydrogen_bonds_accepted": 0, "angle_from_the_leaving_atom": 108}, {"atoms": "Si2–O3", "group": "O", "length_ang": 1.589, "bond_order": 0.91, "charge": -1.04, "hydrogen_bonds_accepted": 3, "angle_from_the_leaving_atom": 112}, {"atoms": "Si2–F4", "group": "F", "length_ang": 1.643, "bond_order": 0.58, "charge": -0.61, "hydrogen_bonds_accepted": 0, "angle_from_the_leaving_atom": 107}]}, {"point": "saddle 1", "what": "Between the two ends of its descents, Si2–O7 forms and H19 moves from O7 to N8.", "unstable_mode_per_cm": "132i", "that_mode_mostly_changes": ["Si2–O7"], "free_energy_at_25_C_kJ_per_mol": {"ωB97M-V": 36.4, "PBE0-D3(BJ)": 39.6, "r²SCAN-D4": 32.6, "LC-ωPBE-D3(BJ)": 40.9, "ωB97M-V in C-PCM": 38.4}, "energy_without_thermal_terms_by_ωB97M-V_kJ_per_mol": -30.7, "centre": "Si2", "centre's_charge": 1.9, "centre's_neighbours": [{"atoms": "Si2–N5", "group": "NH(Si), which leaves", "length_ang": 1.722, "bond_order": 0.75, "charge": -1.19, "hydrogen_bonds_accepted": 1}, {"atoms": "Si2–O1", "group": "OH", "length_ang": 1.645, "bond_order": 0.75, "charge": -0.91, "hydrogen_bonds_accepted": 0, "angle_from_the_leaving_atom": 121}, {"atoms": "Si2–O3", "group": "OH", "length_ang": 1.645, "bond_order": 0.74, "charge": -0.9, "hydrogen_bonds_accepted": 1, "angle_from_the_leaving_atom": 118}, {"atoms": "Si2–F4", "group": "F", "length_ang": 1.647, "bond_order": 0.55, "charge": -0.61, "hydrogen_bonds_accepted": 0, "angle_from_the_leaving_atom": 98}, {"atoms": "Si2–O7", "group": "OH₂", "length_ang": 2.366, "bond_order": 0.19, "charge": -0.78, "hydrogen_bonds_accepted": 0, "angle_from_the_leaving_atom": 84}], "other_imaginary_modes_counted_as_real_per_cm": ["7i"]}, {"point": "intermediate 1", "what": "an adduct", "molecules": "Si₂H₇NO₃F⁻ + NH₄⁺ + 3 H₂O", "free_energy_at_25_C_kJ_per_mol": {"ωB97M-V": 12.1, "PBE0-D3(BJ)": 13.3, "r²SCAN-D4": 7.3, "LC-ωPBE-D3(BJ)": 10.0, "ωB97M-V in C-PCM": 16.1}, "energy_without_thermal_terms_by_ωB97M-V_kJ_per_mol": -66.3, "centre": "Si2", "centre's_charge": 1.86, "centre's_neighbours": [{"atoms": "Si2–N5", "group": "NH(Si), which leaves", "length_ang": 1.733, "bond_order": 0.75, "charge": -1.19, "hydrogen_bonds_accepted": 0}, {"atoms": "Si2–O1", "group": "OH", "length_ang": 1.697, "bond_order": 0.67, "charge": -0.89, "hydrogen_bonds_accepted": 1, "angle_from_the_leaving_atom": 123}, {"atoms": "Si2–O3", "group": "OH", "length_ang": 1.763, "bond_order": 0.53, "charge": -0.89, "hydrogen_bonds_accepted": 1, "angle_from_the_leaving_atom": 92}, {"atoms": "Si2–F4", "group": "F", "length_ang": 1.75, "bond_order": 0.47, "charge": -0.67, "hydrogen_bonds_accepted": 0, "angle_from_the_leaving_atom": 91}, {"atoms": "Si2–O11", "group": "OH", "length_ang": 1.71, "bond_order": 0.62, "charge": -0.85, "hydrogen_bonds_accepted": 2, "angle_from_the_leaving_atom": 119}]}, {"point": "saddle 2", "what": "Between the two ends of its descents, H26 moves from N8 to N5.", "unstable_mode_per_cm": "1050i", "that_mode_mostly_changes": ["N5–H26", "N8–H26"], "free_energy_at_25_C_kJ_per_mol": {"ωB97M-V": 26.8, "PBE0-D3(BJ)": 21.8, "r²SCAN-D4": 13.9, "LC-ωPBE-D3(BJ)": 19.8, "ωB97M-V in C-PCM": 34.8}, "energy_without_thermal_terms_by_ωB97M-V_kJ_per_mol": -40.6, "centre": "Si2", "centre's_charge": 1.88, "centre's_neighbours": [{"atoms": "Si2–N5", "group": "NH(Si), which leaves", "length_ang": 1.866, "bond_order": 0.52, "charge": -1.07, "hydrogen_bonds_accepted": 1}, {"atoms": "Si2–O1", "group": "OH", "length_ang": 1.679, "bond_order": 0.69, "charge": -0.91, "hydrogen_bonds_accepted": 0, "angle_from_the_leaving_atom": 88}, {"atoms": "Si2–O3", "group": "OH", "length_ang": 1.686, "bond_order": 0.67, "charge": -0.89, "hydrogen_bonds_accepted": 1, "angle_from_the_leaving_atom": 90}, {"atoms": "Si2–F4", "group": "F", "length_ang": 1.743, "bond_order": 0.49, "charge": -0.66, "hydrogen_bonds_accepted": 0, "angle_from_the_leaving_atom": 178}, {"atoms": "Si2–O10", "group": "OH", "length_ang": 1.689, "bond_order": 0.67, "charge": -0.88, "hydrogen_bonds_accepted": 1, "angle_from_the_leaving_atom": 91}], "other_changing_bonds": [{"atoms": "N5–H26", "length_ang": 1.339, "bond_order": 0.39}, {"atoms": "N8–H26", "length_ang": 1.268, "bond_order": 0.47}]}, {"point": "intermediate 2", "what": "an adduct", "molecules": "Si₂H₈NO₃F + NH₃ + 3 H₂O", "free_energy_at_25_C_kJ_per_mol": {"ωB97M-V": 7.0, "PBE0-D3(BJ)": 8.7, "r²SCAN-D4": 3.1, "LC-ωPBE-D3(BJ)": 5.3, "ωB97M-V in C-PCM": 12.8}, "energy_without_thermal_terms_by_ωB97M-V_kJ_per_mol": -69.5, "centre": "Si2", "centre's_charge": 1.9, "centre's_neighbours": [{"atoms": "Si2–N5", "group": "NH₂(Si), which leaves", "length_ang": 1.987, "bond_order": 0.41, "charge": -0.94, "hydrogen_bonds_accepted": 0}, {"atoms": "Si2–O1", "group": "OH", "length_ang": 1.672, "bond_order": 0.7, "charge": -0.91, "hydrogen_bonds_accepted": 0, "angle_from_the_leaving_atom": 85}, {"atoms": "Si2–O3", "group": "OH", "length_ang": 1.65, "bond_order": 0.74, "charge": -0.92, "hydrogen_bonds_accepted": 1, "angle_from_the_leaving_atom": 88}, {"atoms": "Si2–F4", "group": "F", "length_ang": 1.708, "bond_order": 0.52, "charge": -0.64, "hydrogen_bonds_accepted": 0, "angle_from_the_leaving_atom": 177}, {"atoms": "Si2–O11", "group": "OH", "length_ang": 1.682, "bond_order": 0.67, "charge": -0.88, "hydrogen_bonds_accepted": 1, "angle_from_the_leaving_atom": 87}]}, {"point": "saddle 3", "what": "Between the two ends of its descents, Si2–N5 breaks.", "unstable_mode_per_cm": "173i", "that_mode_mostly_changes": ["Si2–N5"], "free_energy_at_25_C_kJ_per_mol": {"ωB97M-V": 13.3, "PBE0-D3(BJ)": 15.3, "r²SCAN-D4": 7.7, "LC-ωPBE-D3(BJ)": 15.0, "ωB97M-V in C-PCM": 14.0}, "energy_without_thermal_terms_by_ωB97M-V_kJ_per_mol": -54.9, "centre": "Si2", "centre's_charge": 1.92, "centre's_neighbours": [{"atoms": "Si2–N5", "group": "NH₂(Si), which leaves", "length_ang": 2.393, "bond_order": 0.22, "charge": -0.98, "hydrogen_bonds_accepted": 0}, {"atoms": "Si2–O1", "group": "OH", "length_ang": 1.635, "bond_order": 0.75, "charge": -0.91, "hydrogen_bonds_accepted": 1, "angle_from_the_leaving_atom": 86}, {"atoms": "Si2–O3", "group": "OH", "length_ang": 1.64, "bond_order": 0.75, "charge": -0.93, "hydrogen_bonds_accepted": 0, "angle_from_the_leaving_atom": 79}, {"atoms": "Si2–F4", "group": "F", "length_ang": 1.658, "bond_order": 0.55, "charge": -0.63, "hydrogen_bonds_accepted": 0, "angle_from_the_leaving_atom": 178}, {"atoms": "Si2–O11", "group": "OH", "length_ang": 1.651, "bond_order": 0.73, "charge": -0.91, "hydrogen_bonds_accepted": 0, "angle_from_the_leaving_atom": 85}]}, {"point": "the products' complex", "molecules": "SiH₂O₃F⁻ + SiH₅N + NH₄⁺ + 3 H₂O", "free_energy_at_25_C_kJ_per_mol": {"ωB97M-V": -20.2, "PBE0-D3(BJ)": -28.4, "r²SCAN-D4": -34.0, "LC-ωPBE-D3(BJ)": -23.6, "ωB97M-V in C-PCM": -15.1}, "energy_without_thermal_terms_by_ωB97M-V_kJ_per_mol": -82.5, "centre": "Si2", "centre's_charge": 1.94, "centre's_neighbours": [{"atoms": "Si2–N5", "group": "NH₂(Si), which leaves", "length_ang": 3.689, "bond_order": 0, "charge": -1.0, "hydrogen_bonds_accepted": 1}, {"atoms": "Si2–O1", "group": "OH", "length_ang": 1.634, "bond_order": 0.76, "charge": -0.95, "hydrogen_bonds_accepted": 0}, {"atoms": "Si2–O3", "group": "OH", "length_ang": 1.652, "bond_order": 0.71, "charge": -0.93, "hydrogen_bonds_accepted": 0}, {"atoms": "Si2–F4", "group": "F", "length_ang": 1.63, "bond_order": 0.59, "charge": -0.6, "hydrogen_bonds_accepted": 0}, {"atoms": "Si2–O11", "group": "O", "length_ang": 1.581, "bond_order": 0.93, "charge": -1.05, "hydrogen_bonds_accepted": 3}]}], "barrier": {"at_25_C_kJ_per_mol": {"ωB97M-V": 36.4, "PBE0-D3(BJ)": 39.6, "r²SCAN-D4": 34.5, "LC-ωPBE-D3(BJ)": 40.9, "ωB97M-V in C-PCM": 38.4}, "range_over_the_methods_kJ_per_mol": 6.4, "that_range_as_percent_of_ωB97M-V's_barrier": 18, "by_ωB97M-V_it_runs": "from the separate reactants to saddle 1", "its_parts_by_ωB97M-V_kJ_per_mol": {"energy_in_a_vacuum": -61.9, "the_continuum": 31.2, "zero_point_energy": 12.5, "thermal_enthalpy": -2.1, "minus_T_times_entropy": 56.7}, "the_same_rise_by_the_structures'_B3LYP-D4_kJ_per_mol": 42.6}, "rates": [{"celsius": 25, "barrier_by_ωB97M-V_kJ_per_mol": 36.4, "log10_of_the_rate_per_second_with_1_mol_per_L_of_etchant": {"ωB97M-V": 6.4, "PBE0-D3(BJ)": 5.9, "r²SCAN-D4": 6.7, "LC-ωPBE-D3(BJ)": 5.6, "ωB97M-V in C-PCM": 6.1}, "log10_of_the_dilute_rate_constant_from_the_separate_reactants_by_ωB97M-V_L_per_mol_s": 6.4}, {"celsius": 80, "barrier_by_ωB97M-V_kJ_per_mol": 47.1, "log10_of_the_rate_per_second_with_1_mol_per_L_of_etchant": {"ωB97M-V": 5.9, "PBE0-D3(BJ)": 5.4, "r²SCAN-D4": 6.5, "LC-ωPBE-D3(BJ)": 5.2, "ωB97M-V in C-PCM": 5.6}}], "another_path": {"mechanism": "associative: the centre takes a new group, and the bond breaks afterwards", "points": ["the reactants' complex", {"point": "saddle 4", "what": "Between the two ends of its descents, Si2–O11 forms.", "unstable_mode_per_cm": "110i", "that_mode_mostly_changes": ["Si2–O11"], "free_energy_at_25_C_kJ_per_mol": {"ωB97M-V": 36.7, "PBE0-D3(BJ)": 41.1, "r²SCAN-D4": 33.5, "LC-ωPBE-D3(BJ)": 42.5, "ωB97M-V in C-PCM": 37.7}, "energy_without_thermal_terms_by_ωB97M-V_kJ_per_mol": -28.9, "centre": "Si2", "centre's_charge": 1.9, "centre's_neighbours": [{"atoms": "Si2–N5", "group": "NH(Si), which leaves", "length_ang": 1.709, "bond_order": 0.78, "charge": -1.2, "hydrogen_bonds_accepted": 0}, {"atoms": "Si2–O1", "group": "OH", "length_ang": 1.661, "bond_order": 0.7, "charge": -0.89, "hydrogen_bonds_accepted": 1, "angle_from_the_leaving_atom": 119}, {"atoms": "Si2–O3", "group": "OH", "length_ang": 1.63, "bond_order": 0.79, "charge": -0.93, "hydrogen_bonds_accepted": 0, "angle_from_the_leaving_atom": 121}, {"atoms": "Si2–F4", "group": "F", "length_ang": 1.649, "bond_order": 0.55, "charge": -0.61, "hydrogen_bonds_accepted": 0, "angle_from_the_leaving_atom": 98}, {"atoms": "Si2–O11", "group": "OH₂", "length_ang": 2.406, "bond_order": 0.18, "charge": -0.79, "hydrogen_bonds_accepted": 0, "angle_from_the_leaving_atom": 81}]}, {"point": "intermediate 3", "what": "an adduct", "molecules": "Si₂H₈NO₃F + NH₃ + 3 H₂O", "free_energy_at_25_C_kJ_per_mol": {"ωB97M-V": 24.0, "PBE0-D3(BJ)": 21.3, "r²SCAN-D4": 11.9, "LC-ωPBE-D3(BJ)": 22.0, "ωB97M-V in C-PCM": 26.3}, "energy_without_thermal_terms_by_ωB97M-V_kJ_per_mol": -44.2, "centre": "Si2", "centre's_charge": 1.86, "centre's_neighbours": [{"atoms": "Si2–N5", "group": "NH(Si), which leaves", "length_ang": 1.726, "bond_order": 0.76, "charge": -1.19, "hydrogen_bonds_accepted": 0}, {"atoms": "Si2–O1", "group": "OH", "length_ang": 1.692, "bond_order": 0.67, "charge": -0.89, "hydrogen_bonds_accepted": 1, "angle_from_the_leaving_atom": 121}, {"atoms": "Si2–O3", "group": "OH", "length_ang": 1.687, "bond_order": 0.67, "charge": -0.88, "hydrogen_bonds_accepted": 1, "angle_from_the_leaving_atom": 123}, {"atoms": "Si2–F4", "group": "F", "length_ang": 1.72, "bond_order": 0.48, "charge": -0.64, "hydrogen_bonds_accepted": 0, "angle_from_the_leaving_atom": 91}, {"atoms": "Si2–O7", "group": "OH₂", "length_ang": 1.846, "bond_order": 0.45, "charge": -0.77, "hydrogen_bonds_accepted": 0, "angle_from_the_leaving_atom": 90}], "imaginary_modes_counted_as_real_per_cm": ["202i"]}, {"point": "saddle 5", "what": "Between the two ends of its descents, H24 moves from O3 to N8.", "unstable_mode_per_cm": "340i", "that_mode_mostly_changes": ["N8–H24", "O3–H24"], "free_energy_at_25_C_kJ_per_mol": {"ωB97M-V": 23.8, "PBE0-D3(BJ)": 21.2, "r²SCAN-D4": 12.5, "LC-ωPBE-D3(BJ)": 20.5, "ωB97M-V in C-PCM": 24.1}, "energy_without_thermal_terms_by_ωB97M-V_kJ_per_mol": -40.1, "note": "By ωB97M-V, with the thermal terms, it lies under a neighbouring minimum, and so is no barrier from that side.", "centre": "Si2", "centre's_charge": 1.87, "centre's_neighbours": [{"atoms": "Si2–N5", "group": "NH(Si), which leaves", "length_ang": 1.73, "bond_order": 0.75, "charge": -1.2, "hydrogen_bonds_accepted": 0}, {"atoms": "Si2–O1", "group": "OH", "length_ang": 1.69, "bond_order": 0.66, "charge": -0.88, "hydrogen_bonds_accepted": 1, "angle_from_the_leaving_atom": 122}, {"atoms": "Si2–O3", "group": "OH₂", "length_ang": 1.818, "bond_order": 0.46, "charge": -0.78, "hydrogen_bonds_accepted": 0, "angle_from_the_leaving_atom": 90}, {"atoms": "Si2–F4", "group": "F", "length_ang": 1.741, "bond_order": 0.47, "charge": -0.65, "hydrogen_bonds_accepted": 0, "angle_from_the_leaving_atom": 90}, {"atoms": "Si2–O9", "group": "OH", "length_ang": 1.681, "bond_order": 0.7, "charge": -0.93, "hydrogen_bonds_accepted": 0, "angle_from_the_leaving_atom": 122}], "other_changing_bonds": [{"atoms": "O3–H24", "length_ang": 1.13, "bond_order": 0.51}, {"atoms": "N8–H24", "length_ang": 1.395, "bond_order": 0.35}], "other_imaginary_modes_counted_as_real_per_cm": ["73i"]}, "intermediate 1", "saddle 2", "intermediate 2", "saddle 3", "the products' complex"], "barrier_at_25_C_kJ_per_mol": {"ωB97M-V": 36.7, "PBE0-D3(BJ)": 41.1, "r²SCAN-D4": 35.4, "LC-ωPBE-D3(BJ)": 42.5, "ωB97M-V in C-PCM": 37.7}}, "net_reaction": {"about": "That bond's reaction with the neutral reagent, between separate molecules in the continuum with no explicit water, each at 1 mol/L but for water, which is pure. Against eight measured equilibria, ωB97M-V's net reactions are 28 kJ/mol (109%) too favourable for the four in which HF replaces a borate's OH, and 6 (47%) off on average for the rest.", "smiles": "O + O[Si](O)(F)N[SiH3] >> N[SiH3] + O[Si](O)(O)F", "free_energy_at_25_C_kJ_per_mol": {"ωB97M-V": -35.7, "PBE0-D3(BJ)": -33.5, "r²SCAN-D4": -38.8, "LC-ωPBE-D3(BJ)": -32.1, "CCSD(T)": -34.9, "ωB97M-V in C-PCM": -40.0}, "energy_without_thermal_terms_by_ωB97M-V_kJ_per_mol": -18.3}, "starts_in_the_search": 10404, "doubts": ["Some of these results are doubtful; see the notes after them."], "series": ["Si–NHSiH₃, with OH or F on the centre, in which what changes is the number of F groups on the centre", "Si(OH)₂F–NHSiH₃ with each etchant"], "structures_ang": {"the separate cluster": ["O 1.959 0.740 -1.423", "Si 1.057 0.473 -0.090", "O 0.198 1.749 0.450", "F 2.207 0.160 1.001", "N -0.049 -0.793 -0.254", "Si -1.603 -1.010 0.503", "H 1.513 0.942 -2.260", "H 0.645 2.540 0.787", "H 0.229 -1.545 -0.888", "H -1.541 -0.565 1.915", "H -2.675 -0.238 -0.178", "H -1.939 -2.452 0.436"], "the reactants' complex": ["O 0.373 0.480 -2.890", "Si -0.183 -0.451 -1.657", "O 0.447 -0.160 -0.228", "F 0.220 -1.981 -2.097", "N -1.893 -0.353 -1.647", "Si -2.959 -0.109 -0.306", "O 3.100 0.650 -2.888", "N 0.109 -1.604 1.992", "O -0.030 1.995 1.249", "O 3.081 0.200 -0.190", "O -0.908 0.631 3.447", "H 1.358 0.569 -2.968", "H 0.268 -1.100 1.059", "H -2.354 -0.413 -2.557", "H -2.600 -0.994 0.830", "H -2.946 1.288 0.207", "H -4.338 -0.423 -0.756", "H 3.431 1.543 -3.067", "H 3.219 0.518 -1.912", "H -0.547 -2.381 1.866", "H 0.992 -1.968 2.362", "H -0.296 -0.909 2.657", "H -0.726 2.513 0.818", "H 0.134 1.219 0.638", "H 2.094 0.031 -0.161", "H 3.492 -0.644 0.048", "H -0.661 1.205 2.676", "H -1.876 0.650 3.475"], "saddle 1": ["O 2.583 -1.235 0.008", "Si 0.942 -1.154 0.093", "O 0.103 -1.698 -1.213", "F 0.740 -2.481 1.049", "N 0.174 -0.009 1.124", "Si -0.307 -0.292 2.777", "O 1.364 0.720 -1.288", "N 2.056 2.932 0.123", "O -2.570 0.204 -0.247", "O -1.091 0.392 -2.559", "O -2.501 -2.580 -0.592", "H 2.989 -0.591 -0.591", "H -0.249 -1.035 -1.851", "H 0.321 0.973 0.895", "H -1.382 -1.310 2.844", "H -0.819 0.997 3.300", "H 0.812 -0.747 3.642", "H 0.585 0.917 -1.843", "H 1.601 1.573 -0.794", "H 2.682 2.670 0.889", "H 2.559 3.620 -0.444", "H 1.266 3.425 0.547", "H -1.730 0.249 0.255", "H -2.728 -0.765 -0.313", "H -1.561 0.342 -3.404", "H -1.779 0.421 -1.849", "H -1.548 -2.443 -0.789", "H -2.514 -3.094 0.230"], "intermediate 1": ["O -0.478 2.632 0.337", "Si -0.572 1.046 0.933", "O -0.599 0.431 -0.719", "F -0.449 1.670 2.563", "N -2.074 0.270 1.314", "Si -2.988 -0.744 0.264", "O 1.669 2.945 -1.460", "N 0.403 -1.883 -1.669", "O 0.906 -2.568 1.035", "O 2.744 0.388 -0.840", "O 0.891 0.196 1.184", "H -0.455 3.302 1.035", "H -0.957 1.047 -1.372", "H -0.288 -2.436 -2.184", "H -4.180 -1.199 1.034", "H -2.269 -1.966 -0.185", "H -3.491 -0.057 -0.955", "H 0.898 2.898 -0.853", "H 2.121 2.086 -1.318", "H -2.425 0.376 2.264", "H 1.235 -1.749 -2.251", "H -0.005 -0.944 -1.387", "H 1.788 -2.868 1.300", "H 0.665 -2.368 -0.785", "H 3.617 0.442 -0.425", "H 2.112 0.277 -0.089", "H 1.265 0.366 2.061", "H 0.917 -1.590 1.167"], "saddle 2": ["O 0.129 1.148 -2.523", "Si -0.117 -0.295 -1.701", "O 1.175 -1.272 -1.233", "F -0.230 -1.155 -3.213", "N 0.041 0.656 -0.103", "Si -0.855 2.152 0.120", "O -0.554 -1.031 2.829", "N 2.590 1.149 0.133", "O 1.615 -2.123 1.399", "O -1.677 -0.800 -1.293", "O -2.749 -1.056 1.192", "H 0.084 1.068 -3.487", "H 1.388 -1.970 -1.869", "H -0.125 0.030 0.689", "H -0.017 3.292 -0.322", "H -2.137 2.178 -0.622", "H -1.143 2.309 1.568", "H -1.385 -1.055 2.291", "H -0.746 -1.565 3.615", "H 3.015 1.293 -0.787", "H 3.043 0.340 0.566", "H 2.788 1.972 0.708", "H 0.852 -1.754 1.896", "H 1.472 -1.827 0.474", "H -2.093 -1.376 -1.951", "H 1.346 0.930 0.022", "H -3.326 -0.289 1.326", "H -2.385 -0.948 0.277"], "intermediate 2": ["O 0.694 2.208 -1.264", "Si 0.104 0.653 -1.087", "O -1.476 0.406 -0.678", "F -0.145 0.459 -2.766", "N 0.487 0.901 0.846", "Si 2.062 1.647 1.306", "O 0.302 -1.674 2.634", "N -3.364 -0.059 -2.540", "O -2.207 -1.301 1.396", "O 2.330 -2.198 0.891", "O 1.184 -0.634 -1.033", "H 0.724 2.524 -2.179", "H -2.150 0.231 -1.421", "H -0.276 1.485 1.208", "H 3.099 1.222 0.349", "H 1.885 3.112 1.320", "H 2.396 1.161 2.665", "H 1.104 -1.904 2.100", "H 0.367 0.000 1.335", "H -3.202 -0.930 -3.052", "H -4.296 -0.131 -2.127", "H -3.411 0.685 -3.241", "H -1.360 -1.447 1.865", "H 0.633 -1.219 3.422", "H 3.195 -1.818 1.111", "H 1.970 -1.625 0.171", "H 1.318 -1.064 -1.891", "H -1.969 -0.691 0.661"], "saddle 3": ["O 1.103 -0.539 -0.095", "Si 0.084 -0.457 -1.371", "O -1.419 0.164 -1.164", "F -0.306 -2.069 -1.391", "N 0.568 1.886 -1.396", "Si -0.241 2.734 -0.070", "O -2.176 -2.800 1.774", "N 2.820 1.235 0.940", "O 0.461 -2.124 2.008", "O -3.375 -1.461 -0.270", "O 0.738 -0.453 -2.887", "H 1.718 0.205 0.232", "H -2.129 -0.473 -0.883", "H 1.582 2.026 -1.413", "H 0.541 3.938 0.313", "H -1.579 3.153 -0.538", "H -0.349 1.858 1.114", "H -1.220 -2.553 1.871", "H -2.578 -2.595 2.631", "H 2.464 1.666 1.797", "H 3.194 1.994 0.365", "H 0.219 2.215 -2.301", "H 1.024 -2.910 1.957", "H 0.722 -1.569 1.229", "H -2.958 -1.969 0.474", "H -3.648 -2.133 -0.913", "H 3.622 0.664 1.217", "H 1.117 0.366 -3.229"], "the products' complex": ["O -0.536 -1.487 -2.248", "Si -1.322 -1.636 -0.822", "O -2.724 -0.763 -0.826", "F -1.783 -3.200 -0.837", "N 1.141 0.694 -2.276", "Si 0.237 2.161 -2.008", "O 1.734 1.913 1.452", "N -0.906 0.939 1.900", "O -0.377 -2.855 2.652", "O 2.053 -0.571 0.380", "O -0.493 -1.296 0.480", "H 0.074 -0.692 -2.329", "H -3.259 -0.771 -1.633", "H 1.727 0.382 -1.494", "H -0.538 2.435 -3.242", "H -0.685 1.926 -0.874", "H 1.070 3.354 -1.699", "H 1.967 1.018 1.093", "H 2.296 2.028 2.232", "H -1.638 1.533 1.499", "H -0.819 0.032 1.338", "H 1.706 0.677 -3.128", "H -1.038 -3.555 2.548", "H -0.452 -2.309 1.822", "H 1.109 -0.910 0.418", "H 2.585 -1.212 0.873", "H 0.012 1.432 1.850", "H -1.139 0.733 2.876"], "saddle 4": ["O -1.125 1.912 0.014", "Si 0.301 1.296 -0.575", "O 1.341 0.751 0.556", "F 1.046 2.738 -0.866", "N 0.335 0.685 -2.170", "Si 1.046 1.415 -3.572", "O 1.148 -1.408 2.210", "N 0.665 -2.839 -0.907", "O -1.312 1.918 2.816", "O -1.488 -0.793 2.554", "O -0.921 -0.744 -0.211", "H -1.887 1.320 -0.077", "H 1.202 -0.075 1.081", "H -0.120 -0.211 -2.333", "H 2.501 1.663 -3.404", "H 0.416 2.715 -3.923", "H 0.849 0.472 -4.701", "H 1.677 -1.202 2.995", "H 0.211 -1.292 2.494", "H 0.540 -3.677 -0.335", "H 0.534 -3.126 -1.879", "H 1.646 -2.565 -0.812", "H -2.094 2.418 3.096", "H -1.245 2.068 1.847", "H -2.205 -1.214 3.050", "H -1.526 0.175 2.764", "H -0.353 -1.550 -0.440", "H -1.182 -0.852 0.728"], "saddle 5": ["O 0.406 1.594 0.636", "Si -0.207 0.137 1.235", "O -0.483 -0.374 -0.487", "F 0.078 0.660 2.872", "N 0.806 -1.240 1.496", "Si 1.609 -1.686 2.957", "O 2.100 1.656 -1.494", "N -1.545 -2.640 -0.827", "O -1.866 0.074 1.503", "O -1.781 1.299 -2.116", "O 0.348 2.327 -3.468", "H 0.687 2.208 1.330", "H -0.977 0.277 -1.062", "H 0.990 -1.842 0.696", "H 2.616 -0.693 3.418", "H 2.330 -2.959 2.684", "H 0.679 -1.929 4.090", "H 1.514 1.638 -0.696", "H 2.789 2.306 -1.287", "H -2.244 -2.624 -1.575", "H -0.851 -3.351 -1.074", "H -2.017 -2.957 0.023", "H -2.113 0.308 2.409", "H -0.962 -1.385 -0.644", "H -2.223 2.011 -1.629", "H -1.060 1.745 -2.631", "H 1.043 2.152 -2.782", "H 0.335 3.290 -3.577"]}, "notes_on_the_results": {"doubts": ["For intermediate 3: a further imaginary mode of 202i cm⁻¹ remained, though it was pushed along that mode and relaxed again."]}, "run_times": ["search by a learned potential (OrbMol-v2) plus a model of solvation (28 atoms): 611 s on 32 vCPUs (Intel Xeon).", "convergence of saddles, with the descents to their ends, by B3LYP-D4 in C-PCM water, in PySCF, 6 runs (28 atoms): 705 to 1,444 s each on 8 vCPUs (AMD EPYC, Intel Xeon).", "relaxation of the lowest candidates by B3LYP-D4 in C-PCM water, in PySCF, 6 runs (28 atoms): 275 to 954 s each on 8 vCPUs (AMD EPYC, Intel Xeon).", "vibrations by B3LYP-D4 in C-PCM water, in PySCF, 10 runs (28 atoms): 800 to 1,617 s each on 16 vCPUs (AMD EPYC, Intel Xeon).", "search by a learned potential (OrbMol-v2) plus a model of solvation, 2 runs (12 to 16 atoms): 90 to 433 s each on 16 vCPUs (AMD EPYC).", "relaxation of the lowest candidates by B3LYP-D4 in C-PCM water, in PySCF, 5 runs (3 to 16 atoms): 17 to 185 s each on 4 vCPUs (AMD EPYC).", "vibrations by B3LYP-D4 in C-PCM water, in PySCF, 5 runs (3 to 16 atoms): 7 to 370 s each on 4 vCPUs (AMD EPYC).", "search by a learned potential (OrbMol-v2) plus a model of solvation, 3 runs (3 to 8 atoms): 10 to 142 s each on 4 vCPUs (AMD EPYC).", "def2-TZVPD single points in PySCF, in four functionals in SMD water, and in ωB97M-V also in C-PCM and a vacuum, 15 runs (3 to 28 atoms): 18 to 1,363 s each on 4 vCPUs (AMD EPYC, Intel Xeon)."]}